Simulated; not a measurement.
{"formula": "KTmSiS4", "space_group": "P2_1", "property": "relaxed structure and formation energy", "method": {"name": "r²SCAN", "program": "our DFT code", "known_error": "On compounds of trivalent lanthanides with 4f in the core in our tests, it missed measured volumes by 1.5% and five formation enthalpies by 0.1 eV per atom on average. Its competing phases and elements may have used any of our builds. Put on one zero, their energies agreed within 0.13 meV per atom in nine of ten, but about one magnetic run in fifty ended in another state."}, "notes": ["A learned potential took the relaxation's first steps, and DFT finished it. No distortion of lower symmetry was looked for, except any that an order of spins or orbitals brings, so the crystal may be unstable against one.", "The hull is built from a list of measured and predicted phases of these elements, in the same method. Most of those were relaxed by a learned potential and then loosely by DFT, which in a few left the potential's cell as it was.", "A label such as S1 counts that element's sites, in the structure's order.", "Tm is calculated as trivalent, with its 4f electrons held in the core, so their moment and levels are left out. Its PAW file is pslibrary's, regenerated with an added f projector that was set by agreement with VASP.", "Holding 4f in the core leaves false steps in formation energy from one lanthanide to the next. The energy above the hull mostly cancels these steps. A frozen 4f shell overstates the lanthanides' contraction. In our r²SCAN tests against measured cells, insulators' volumes were typically 2% too large with Pr or Nd and 1 to 2% too small with Dy to Tm, against 0.5% too large with Y, La or Lu. Tm's empty 4f level may really lie below the conduction band, and narrow the gap.", "The gap in r²SCAN is usually too narrow, unless a real 4f level lies inside it."], "structure": {"cell": {"a": 6.337, "b": 6.58, "c": 8.572, "beta": 107.47}, "sites": [["K", "2a", 0.2336, 0, 0.4358], ["Tm", "2a", 0.2702, 0.0221, 0.9505], ["Si", "2a", 0.2776, 0.4836, 0.1724], ["S", "2a", 0.0738, 0.4258, 0.9311], ["S", "2a", 0.0786, 0.485, 0.3285], ["S", "2a", 0.4774, 0.7492, 0.1977], ["S", "2a", 0.4786, 0.7513, 0.782]], "relaxed_in": "r²SCAN", "before_relaxation": {"source": "a guess, made by putting other elements into another crystal's structure, and relaxing or resizing it with learned potentials", "space_group": "P2_1", "cell": {"a": 6.403, "b": 6.621, "c": 8.629, "beta": 107.62}, "sites": [["K", "2a", 0.2326, 0, 0.436], ["Tm", "2a", 0.2703, 0.0199, 0.9511], ["Si", "2a", 0.2764, 0.4809, 0.17], ["S", "2a", 0.0713, 0.4179, 0.9309], ["S", "2a", 0.0789, 0.4823, 0.3261], ["S", "2a", 0.4758, 0.7458, 0.1953], ["S", "2a", 0.4788, 0.7506, 0.7829]]}}, "values": {"formation_energy_eV_per_atom": -1.636, "energy_above_hull_meV_per_atom": 0, "band_gap_eV": 3.33, "gap_is_direct": false, "least_direct_gap_eV": 3.36, "density_g_per_cm3": 3.55, "volume_Å3_per_atom": 24.35, "magnetic_order_without_4f_moments": "none", "dimensions_of_bonding": 3, "is_polar": true, "nearest_neighbours_Å": {"Si–S": 2.1, "Tm–S": 2.74, "K–S": 3.2}, "neighbours": {"K": "8 S at 3.20 to 3.57 Å [1 more S at 4.22 Å]", "Tm": "7 S at 2.74 to 2.92 Å", "Si": "4 S (1 at 2.10, 2 at 2.12 and 1 at 2.13 Å) [SiS₄ tetrahedron, angles 101 to 115°]", "S1": "1 Si at 2.12 Å, 2 Tm at 2.74 and 2.92 Å and 1 K at 3.20 Å", "S2": "1 Si at 2.10 Å, 1 Tm at 2.74 Å and 3 K (1 at 3.23, 1 at 3.38 and 1 at 3.57 Å)", "S3 and S4": "1 Si at 2.12 to 2.13 Å, 2 Tm at 2.76 to 2.86 Å and 2 K at 3.34 to 3.53 Å"}, "shortest_distances_of_other_pairs_Å": {"Tm–Si": 3.32, "K–Si": 3.83}, "lowest_mixture_of_other_formulas": [{"formula": "K2Si2S5", "space_group": "C2/c", "share_of_atoms": 0.643, "formation_energy_eV_per_atom": -1.166, "structure_is_from": "OQMD"}, {"formula": "Tm2S3", "space_group": "Ia-3", "share_of_atoms": 0.357, "formation_energy_eV_per_atom": -2.407, "structure_is_from": "the Materials Project"}], "energy_above_that_mixture_meV_per_atom": -27}, "notes_on_the_results": {"notes": ["Through its 7 S, Tm shares edges with 2 Tm and 3 Si, and corners with 2 Tm and 1 Si. Through its 4 S, Si shares edges with 3 Tm, and a corner with 1 Tm. That count leaves out K.", "The formation energy is relative to bcc K, hcp Tm (taken without spin, though weak 5d moments would lower that metal by about 25 meV per atom in r²SCAN with 4f frozen), diamond Si and orthorhombic S₈.", "Another structure of this formula, one built by analogy with a form of KLaSiS₄, in space group P2_1/m, lies 10 meV per atom above the crystal.", "The relaxed crystal is itself among the listed phases, one built by analogy with a form of KYSiS₄.", "No moments survive from a start with parallel spins.", "The band gap is indirect, from a point near k = (0.31, 0, −0.61) to a point near k = (0.45, 0, −0.15). At their nearest, the two edges' k-points lie 0.27 Å⁻¹ apart. The least direct gap lies at the zone-boundary point k = (0.5, 0, −0.5). Here k is in the reciprocal axes of the conventional cell."]}, "run_times": {"relaxation_and_ground_state": ["The learned potential PET-OMat, first guess at the structure, which DFT may not use (14 atoms): 12 s on 4 vCPUs (Intel Xeon).", "Our DFT code, r²SCAN single point (14 atoms, 30 k-points, spin-polarised): 53 s on 4 vCPUs (Intel Xeon).", "Our DFT code, r²SCAN single point (14 atoms, 120 k-points): 20 s on 16 vCPUs (Intel Xeon).", "Our DFT code, r²SCAN relaxation (14 atoms, 30 k-points, 6 steps): 18 s on 16 vCPUs (Intel Xeon).", "Our DFT code, r²SCAN single point with band energies (14 atoms, 30 k-points, bands at 76 k-points): 14 s on 16 vCPUs (Intel Xeon).", "Our DFT code, r²SCAN single point with band energies, 2 runs (14 atoms, 30 k-points): 34 s (bands at 10 k-points) and 37 s (bands at 27 k-points) on 4 vCPUs (Intel Xeon).", "Together these used 23 vCPU-minutes."]}}